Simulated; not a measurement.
{"formula": "La5YP6", "space_group": "C2/m", "property": "surface energy and work function", "of": {"face": "(1 0 -1)", "termination": "La5YP6, with La5YP6 at 2.99 Å beneath it as cut"}, "method": {"name": "r²SCAN+rVV10 on a slab", "program": "dft", "known_error": "In our r²SCAN tests, work functions were 0.2 eV too low on average and up to 0.7 (37 faces of 16 crystals), and five elements' mean surface energies within 21% of measurement; compounds' are untested."}, "notes": ["The surface stress is rough: in our test on one face of a metal, it went from 0.8 to 1.9 N/m with the mesh and the thickness.", "The cut breaks 9.3 La–P (2.99 to 3.06 Å) and 1.9 Y–P (2.93 Å) bonds per nm², for the two new faces together.", "The slab is bare and stoichiometric. A learned potential (PET-OMat) chose its cut and starting positions, from which r²SCAN+rVV10 relaxed it. A reconstruction may have been missed, and no other thickness was tried."], "caution": "The crystal's structure or ground state is in some doubt; see the notes after the results.", "values": {"surface_energy_J_per_m2": 0.82, "work_function_eV": 3.84, "tensile_surface_stress_averaged_over_directions_N_per_m": 1.2, "outer_atoms_move_out_from_slab_middle_A": {"P": -0.04, "La": -0.05, "Y": -0.23}}, "structure": {"cell": {"a": 7.336, "b": 12.705, "c": 7.335, "beta": 109.48}, "sites": [["La", "2a", 0, 0, 0], ["La", "4g", 0, 0.3326, 0], ["La", "4h", 0, 0.1664, 0.5], ["Y", "2d", 0, 0.5, 0.5], ["P", "4i", 0.2566, 0, 0.7458], ["P", "8j", 0.2445, 0.3372, 0.7452]], "relaxed_in": "r²SCAN+rVV10", "starting_structure": "a calculated one from the Alexandria database", "slab": {"atoms": 48, "thickness_A": 12.0, "surface_cell": {"a": 8.47, "b": 12.71, "gamma": 90.0}}}, "ground_state": {"method": "r²SCAN+rVV10", "program": "dft", "energy_above_hull_meV_per_atom": 15, "magnetic_order": "none"}, "notes_on_the_results": {"notes": ["The remaining notes are on the crystal's structure and ground state.", "The ground state's bands, in r²SCAN+rVV10, touch or overlap only slightly, and that functional can close a real gap."]}, "run_times": {"this_property": ["The learned potential PET-OMat, first guess at the structure, which DFT may not use (12 atoms): 9 s on 4 vCPUs (AMD EPYC).", "The learned potential PET-OMat, screening and relaxations of candidate slabs, 3 runs (at most 112 atoms): from 25 s (1 face) to 3.6 min (17 faces) on 16 vCPUs, summing to 4.4 min.", "r²SCAN+rVV10 relaxation in a fixed cell, 3 runs (cell with vacuum, 4 steps): from 31 s (24 atoms, 25 k-points) to 63 s (48 atoms, 16 k-points) on 16 vCPUs (AMD EPYC), summing to 2.4 min.", "r²SCAN+rVV10 single point, 6 runs: from 32 s (12 atoms, 660 k-points) to 64 s (12 atoms, 770 k-points) on 16 vCPUs (AMD EPYC), summing to 4.7 min.", "r²SCAN+rVV10 single point with band energies (24 atoms, 64 k-points, bands at 20 k-points, cell with vacuum): 2.2 min on 16 vCPUs (Intel Xeon).", "Together these used 3.6 vCPU-hours.", "These runs were for 3 cuts of its faces together."]}}